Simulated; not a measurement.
{"formula": "BaAu4In2", "space_group": "I4/mcm", "property": "electric field gradients and quadrupole couplings", "method": {"name": "r²SCAN", "program": "dft", "known_error": "These runs use's own PAW data, which differ from the ground state's."}, "notes": ["The gradients are for atoms at rest. Vzz is the tensor's principal value of largest size. A coupling is the size of eQVzz/h, for the isotope's tabulated quadrupole moment Q (Stone, IAEA, INDC(NDS)-0833, 2021).", "Spin–orbit coupling is left out, which can move the gradients at and beside Au and In. In our tests it moved some heavy elements' by next to nothing, and Bi's in Bi₂Se₃ by over half."], "caution": "Some of these results are doubtful; see the notes after them.", "values": {"sites": {"Ba": {"Vzz_1e21_V_per_m2": 21.2, "asymmetry": 0.0, "isotope": "137Ba", "quadrupole_coupling_size_MHz": 121, "highest_NQR_line_MHz": 60.5}, "Au": {"Vzz_1e21_V_per_m2": -14.1, "asymmetry": 0.88, "Vzz_axis": "along its bonds to Au and In", "isotope": "197Au", "quadrupole_coupling_size_MHz": 186, "highest_NQR_line_MHz": 104}, "In": {"Vzz_1e21_V_per_m2": -10.7, "asymmetry": 0.14, "isotope": "115In", "quadrupole_coupling_size_MHz": 199, "highest_NQR_line_MHz": 33.2}}}, "structure": {"cell": {"a": 8.817, "c": 8.456}, "sites": [["Ba", "4a", 0, 0, 0.25], ["Au", "16l", 0.149, 0.649, 0.1647], ["In", "8h", 0.3542, 0.8542, 0]], "relaxed_in": "r²SCAN", "starting_structure": "a calculated one from the Alexandria database"}, "ground_state": {"method": "r²SCAN", "program": "dft", "energy_above_hull_meV_per_atom": 47, "magnetic_order": "none"}, "notes_on_the_results": {"notes": ["By Löwdin's projections in the DFT code, Au's d orbitals hold 9.69 electrons, and dxy + dx²−y² − (dxz + dyz)/2 − dz² is +0.04, with z along the axis of Vzz. These counts move charge from anions to cations, so they compare only between sites with like neighbours, and to about 0.03 electron. A positive imbalance makes Vzz more positive, but uneven p orbitals, which aren't counted, often outweigh it.", "The gradient at Au is less sure than the known error says. Those of linear gold(I) were 11 to 38% too small, and those of square-planar gold(III) up to 1.9 mm/s off, most of all where the measured one is near zero.", "At Ba and In, a coarser mesh of k-points may change the gradient by up to a quarter, or by 0.04 × 10²¹ V/m² where it is small.", "Where the asymmetry is near 1, Vzz's sign and axis say little."]}, "run_times": {"this_property": ["r²SCAN single point with electric field gradients (14 atoms, 576 k-points): 2.2 min on 4 vCPUs (Intel Xeon).", "r²SCAN single point with electric field gradients on a coarser k-mesh as a check (14 atoms, 256 k-points): 48 s on 4 vCPUs (Intel Xeon).", "r²SCAN single point (14 atoms, 256 k-points): 75 s on 4 vCPUs (Intel Xeon).", "Together these used 17 vCPU-minutes."]}}